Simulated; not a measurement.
{"formula": "BiCr2WO8", "space_group": "Cmmm", "property": "orbital make-up of the electronic states", "method": {"name": "r²SCAN+U (U = 1 eV on Cr and 3 eV on W), with Löwdin's projections of the states", "program": "our DFT code", "known_error": "In our tests on eleven compounds of Cr to Ni, VASP's U, which acts on other orbitals than our DFT code's, gave the d states 1 to 9 points more of the valence edge, in one made the lowest empty state another band's, and moved the d states' centre up by up to 0.4 eV and the anion's p down by up to 0.6 in the five where those were compared, while another choice of orbitals often changes a share by 10 to 60% of itself."}, "notes": ["Our DFT code projects the states on free atoms' orbitals, made orthogonal by Löwdin's method, and our own script averages over energy, so counts and shares are approximate.", "A shell's centre is the mean energy of the middle 80% of its filled states, over all its element's atoms, and its marks are the means around their 10% and 90% points. Its count includes its share of the bonds, so a formally empty shell has one too.", "What a shell has below the lowest energy that is counted, as in the 2s bands of N, O and F, is left out, so its count can be short.", "Energies are from the Fermi level, and states are counted down to −12 eV, or −17 for Bi 6s. A shell may have gaps between its marks, so its centre is a mean and needn't be a level. Weight in a distant band can pull a mark far out, and the centre too.", "The U lowers the filled states of the shell that it acts on and raises the empty ones, so these figures depend on its size.", "Densities of states are of both spins, and are converged to about 5%, except beside narrow peaks and in dips. Those at the Fermi level are averaged over about 0.1 eV, so beside a steep edge they take in its tail.", "The rest of the states lies in shells that aren't named, such as most elements' outer s, or in no orbital, as between the atoms. Most metals' empty p shells aren't projected on, so their neighbours' counts and shares take in part of that weight.", "These states are calculated without spin–orbit coupling, which would split Bi 6p and W 5d.", "The remaining notes are on the crystal's structure and ground state.", "r²SCAN+U can choose the wrong magnetic order, or give one to a crystal that really has none."], "caution": "The crystal's structure or ground state is in some doubt; see the notes after the results.", "structure": {"cell": {"a": 6.545, "b": 6.583, "c": 6.367}, "sites": [["Bi", "2a", 0, 0, 0], ["Cr", "4l", 0, 0.5, 0.2575], ["W", "2d", 0, 0, 0.5], ["O", "4g", 0.3256, 0, 0], ["O", "4h", 0.2971, 0, 0.5], ["O", "8n", 0, 0.2005, 0.282]], "relaxed_in": "r²SCAN+U (U = 1 eV on Cr and 3 eV on W)", "starting_structure": "a calculated one from the Alexandria database"}, "values": {"filled_shells": {"Bi 6s": {"electrons_per_atom": 1.4, "centre_eV": -8.85, "lower_mark_eV": -10.8, "upper_mark_eV": -1.0}, "Bi 6p": {"electrons_per_atom": 1.1, "centre_eV": -5.57, "lower_mark_eV": -7.3, "upper_mark_eV": -2.7}, "Cr 3d": {"electrons_per_atom": 4.0, "centre_eV": -2.87, "lower_mark_eV": -5.9, "upper_mark_eV": -0.9}, "W 5d": {"electrons_per_atom": 3.0, "centre_eV": -5.72, "lower_mark_eV": -7.3, "upper_mark_eV": -2.3}, "O 2p": {"electrons_per_atom": 4.9, "centre_eV": -4.09, "lower_mark_eV": -6.8, "upper_mark_eV": -1.8}}, "states_at_the_fermi_level_per_eV_per_atom": 0.091, "mean_states_per_eV_per_atom_in_ranges_from_the_fermi_level": {"−1.5 to 0 eV": 0.3, "−0.3 to 0 eV": 0.096, "0 to 0.3 eV": 0.11, "0 to 1.5 eV": 0.061}, "shares_at_the_fermi_level_percent": {"O 2p": 51, "Bi 6s": 19, "Cr 3d": 13, "W 5d": 12, "Bi 6p": 1, "the rest": 5}, "states_at_the_fermi_level_per_eV_per_atom_of_its_element": {"Bi 6s": 0.21, "Bi 6p": 0.013, "Cr 3d": 0.07, "W 5d": 0.13, "O 2p": 0.069}}, "ground_state": {"method": "r²SCAN+U", "program": "our DFT code", "energy_above_hull_meV_per_atom": 122, "magnetic_order": "ferrimagnetic", "kind_of_order_is_decided_in_this_method": false}, "notes_on_the_results": {"notes": ["Within 1.5 eV of the Fermi level the density of states, per eV and atom and averaged over about 0.1 eV, is highest (0.57) at −1.45 eV. Unaveraged, it is under 0.002, as in a gap or a very light band, from about +0.97 to +1.22 eV.", "The remaining notes are on the crystal's structure and ground state.", "The magnetic order is undecided, since the lowest states are too close to rank with confidence.", "In its magnetic order, a distortion shifts atoms by up to 0.05 Å, which is averaged out in the structure that is given.", "The electrons with a U may settle in several states, and this is the lowest that a search found in this cell.", "The crystal comes out as a metal with its U, which suits insulators: a U favours moments, and an order of charges or orbitals that would open a gap can be missed."]}, "run_times": {"this_property": ["Our DFT code, r²SCAN+U single point with density of states (24 atoms, 192 k-points, 1,176-point k-mesh for the density of states, spin-polarised): 2.3 min on 16 vCPUs (AMD EPYC)."]}}